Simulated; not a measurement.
{"formula": "NiTc2O8", "space_group": "C2/m", "property": "refractive index and optical absorption", "method": {"name": "r²SCAN+U+rVV10 by independent particles, moved to HSE06's gap, without excitons, local fields, phonons or spin–orbit coupling", "program": "dft", "known_error": "We have no test on magnets, and in our tests on 54 other crystals with direct gaps over 1.2 eV, it missed the refractive index measured below the gap by 3% on average."}, "notes": ["In a magnet one shift for all transitions is crude, and those within an ion's own shell, which colour many such crystals, are missing. Local fields would lower the index and the absorption most for light polarised perpendicular to its chains.", "The onsets share the error of HSE06's gap. In our tests on 44 magnetic insulators of 3d metals, HSE06 missed the measured gap, mostly an edge of absorption, by 0.7 eV on average, and was usually too wide.", "The remaining notes are on the crystal's structure and ground state.", "In our tests on oxides of divalent Mn or Ni, the gap in r²SCAN with a U was mostly too narrow, by up to 1.8 eV.", "r²SCAN+U+rVV10 can choose the wrong magnetic order, or give one to a crystal that really has none."], "caution": "The crystal's structure or ground state is in some doubt; see the notes after the results.", "structure": {"cell": {"a": 8.415, "b": 7.835, "c": 4.968, "beta": 97.22}, "sites": [["Ni", "2a", 0, 0, 0], ["Tc", "4i", 0.2257, 0, 0.6426], ["O", "4i", 0.1806, 0, 0.2912], ["O", "4i", 0.4245, 0, 0.728], ["O", "8j", 0.1352, 0.1725, 0.7793]], "relaxed_in": "r²SCAN+U+rVV10 (U = 2.4 eV on Ni)", "starting_structure": "a calculated one from the Alexandria database"}, "values": {"refractive_index_at_long_wavelengths": 2.11, "electronic_permittivity": 4.43, "refractive_index_at_589_nm": 2.19, "refractive_index_at_589_nm_by_polarisation": {"along b": 2.04, "at 27° from c": 2.23, "at 19° from a": 2.29}, "birefringence_at_long_wavelengths": 0.225, "birefringence_at_589_nm": 0.252, "abbe_number": 18, "onset_of_direct_absorption_at_1_per_μm_eV": 4.08, "onset_above_band_gap_eV": 0.1, "onset_of_direct_absorption_at_10_per_μm_eV": 4.26, "direct_absorption_at_589_nm_per_μm": 0, "efficiency_of_an_ideal_solar_cell_0.5_μm_thick_by_direct_absorption_percent": 0.0}, "ground_state": {"method": "r²SCAN+U+rVV10", "program": "dft", "energy_above_hull_meV_per_atom": 142, "magnetic_order": "antiferromagnetic"}, "notes_on_the_results": {"notes": ["Every transition is moved up by 1.00 eV, which makes the least direct gap 4.00 eV, as in HSE06. The band gap in HSE06 is 3.98 eV, and without phonons nothing is absorbed between the two.", "The transition across r²SCAN+U+rVV10's least direct gap is forbidden or nearly so: its Kane energy 2|p|²/m is under 0.01 eV. The first transition at that point whose mean Kane energy is 1 eV or more lies 1.11 eV higher.", "Some polarisation reaches 1 per μm at 4.05 eV, and at 4.22 eV all of them do, a spread of 0.17 eV. The first polarisation lies along b and the last at 20° from a, 90° apart.", "Up to 11 eV, the mean ε₂, smoothed by 0.1 eV, has peaks of 6.5 at 5.2 eV, 5.8 at 7.8 eV and 4.7 at 9.0 eV.", "The remaining notes are on the crystal's structure and ground state.", "The crystal lies 142 meV per atom above another structure of this formula, one built by analogy with a form of NiRe₂O₈, in space group P-3."]}, "run_times": {"this_property": ["HSE06 single point with band energies (22 atoms, 30 k-points, bands at 5 k-points, spin-polarised): 72 s on 16 vCPUs (Intel Xeon).", "r²SCAN+U+rVV10 single point with independent-particle optics (22 atoms, 128 k-points, 195 bands, k·p interpolation between the k-points, spin-polarised): 2.5 min on 16 vCPUs (Intel Xeon).", "r²SCAN+U+rVV10 single point with independent-particle optics (22 atoms, 128 k-points, 1 k-point for the optics, 66 empty bands, spin-polarised): 64 s on 16 vCPUs (Intel Xeon).", "Together these used 76 vCPU-minutes."]}}